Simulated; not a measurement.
{"formula": "MgZr2Cu", "space_group": "P4mm", "property": "optical response and colour of a metal", "method": {"name": "r²SCAN", "program": "dft", "known_error": "In our tests on 21 metals, its reflectance near 633 nm missed the measured one by 4 percentage points in the median, but by 19 to 28 in copper, TiN and AuAl₂, and in an earlier test by 38 in VN."}, "notes": ["The spectrum is that of independent particles, without local fields or spin–orbit coupling. The free electrons' damping isn't calculated, but taken as 0.1 eV. The transitions between bands are smeared by 0.1 eV, and their lifetimes, which would smooth peaks and dips, are left out.", "A reflectance is a flat surface's at normal incidence, and the colour is that of its mirror reflection in daylight. They and ε are means over polarisations. The film is free-standing and has that mean ε, and the sunlight is AM1.5G. The sphere is far smaller than the wavelength, and a value for a range is a mean over photon energy.", "r²SCAN puts the filled d bands of Cu too high, so any transitions from them begin too low, in a true metal by some tenths of an eV.", "The lowest plasmon is taken as the first energy at which ε₁ rises through zero with an ε₂ under 2, or under 5 if that zero is sharp. The strongest peak of energy loss can lie far higher. Over 8 eV ε₁ often grazes zero, so the plasmon can be many eV wide, and another zero could have counted. Its energy hasn't been tested against measurement."], "values": {"unscreened_plasma_energy_of_free_electrons_eV": 3.82, "least_unscreened_plasma_energy_over_polarisations_eV": 3.63, "polarisation_of_plasmon_and_onset": "none, as they are those of the mean ε", "lowest_plasmon_eV": 13.73, "interband_onset_eV": null, "reflectance_percent": {"450 nm": 60, "550 nm": 61, "633 nm": 63, "650 nm": 64}, "permittivity_at_633_nm": {"ε1": -7.8, "ε2": 25}, "interband_ε2": {"0.5 eV": 46, "0.75 eV": 47, "1 eV": 41, "1.25 eV": 40, "1.5 eV": 32, "2 eV": 24, "3 eV": 11, "5 eV": 7.4}, "plasmonic_quality_−ε1/ε2_at_633_nm": 0.31, "colour_CIELAB": {"L*": 83, "a*": 1, "b*": 2, "C*": 2}, "sunlight_absorbed_by_an_opaque_piece_percent": 38, "daylight_through_a_10_nm_film_percent": 21, "width_of_hyperbolic_range_eV": 0.0, "absorption_of_a_small_sphere_in_water_um2_per_um3": {"400 to 700 nm": 16, "700 to 1350 nm": 4.0}, "mean_interband_ε2_from_800_to_2500_nm": 41}, "structure": {"cell": {"a": 3.16, "c": 7.981}, "sites": [["Mg", "1a", 0, 0, 0], ["Zr", "1a", 0, 0, 0.4166], ["Zr", "1b", 0.5, 0.5, 0.6918], ["Cu", "1b", 0.5, 0.5, 0.1991]], "relaxed_in": "r²SCAN", "starting_structure": "a calculated one from the Alexandria database"}, "ground_state": {"method": "r²SCAN", "program": "dft", "energy_above_hull_meV_per_atom": 33, "magnetic_order": "none"}, "notes_on_the_results": {"notes": ["The free electrons' plasma energy is 3.82 eV (3.9 across c and 3.6 along c). The mean ε₁ first rises through zero at 0.60 eV, but with an ε₂ of 55 that is too damped to count as a plasmon. The lowest zero that is sharp, or has little loss, is the plasmon at 13.73 eV.", "The mean ε₂ of the transitions between bands is already over 1 at 0.3 eV, the lowest energy that is looked at, so no onset is given. A clear window, in which it stays under 1 just above the plasmon, is looked for only where the plasmon lies under 5 eV.", "At 633 nm, by axis, ε is −3.9 + 23i across c and −15 + 28i along c. Depending on the polarisation, it reflects 59% across c and 70% along c, a contrast of 11 points.", "The absorption of a small sphere of it in water has no strong, clear peak between 0.5 and 5 eV, but rises to 73 μm² per μm³ by 5 eV. The sphere's plasmon needs ε₁ near −3.5 and a small ε₂.", "From 0.78 eV to 1.42 eV, ε₁ is negative for one polarisation and positive for another, and that is the widest of several such stretches. But to count as hyperbolic it has to be larger in size than ε₂ in both, and no such range is 0.05 eV wide. Within that stretch it comes nearest at 1.19 eV, where ε is 9.4 + 40i across c and −11 + 44i along c."]}, "run_times": {"this_property": ["r²SCAN single point with independent-particle optics (4 atoms, 726 k-points, 363-point k-mesh for the optics, 62 bands, k·p interpolation between the k-points): 26 s on 4 vCPUs (AMD EPYC)."]}}